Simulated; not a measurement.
{"material": "Cd₀.₀₆₂₅Zn₀.₉₃₇₅O/Mg₀.₃₇₅Zn₀.₆₂₅O on GaN(10−10)", "family": "junctions of wurtzite nitrides and oxides", "design": {"substrate": "GaN", "face": "10-10", "first": "Cd0.0625Zn0.9375O", "second": "Mg0.375Zn0.625O"}, "junction": "Cd₀.₀₆₂₅Zn₀.₉₃₇₅O/Mg₀.₃₇₅Zn₀.₆₂₅O on GaN(10−10)", "substrate": "GaN", "face": "10-10", "method": "VASP. Each layer is strained to the substrate's lattice and relaxed in r²SCAN+rVV10. Its band edges are HSE06's, plus the shift that spin–orbit coupling gives the valence edge in r²SCAN. A superlattice of the two, relaxed in r²SCAN, lines them up. An alloy's conduction edge is the centre of its lowest unfolded valley.", "check_against_measurements": {"summary": "Against ten measured wurtzite junctions, all with GaN or ZnO as one side, changes in the barrier for holes were worse than predicting none. That comes from ScAlN on GaN, which missed a second-hand value (Jin et al., 2020, as quoted by Lonergan et al., 2026) by 0.79 eV. Our DFT code gives the same barrier within 0.01, and the cause is unchecked. Scandium was left out of these rules after that was seen. The other nine missed by 0.07 on average, where their measured barriers average only 0.11 and none is over 0.25, so they miss the bar too. Of four barriers for electrons, two came out at about half the measured value, and one at over twice it. Larger barriers are unchecked, and the gaps weren't scored.", "properties": {"barrier for electrons": {"bar": "missed, with only four measured junctions against the six needed, which were 0.18 eV off on barriers that average 0.33", "least_change_taken_as_resolved": "0.35 eV"}, "barrier for holes": {"bar": "missed, with an error in a change of 0.25 eV, or 0.09 without one junction with scandium, where predicting no change has 0.17 and the bar is half of that", "least_change_taken_as_resolved": "0.35 eV"}}, "failed": {"barrier for holes, counting one junction with scandium, which was then left out of the family": "an error in a change of 0.25 eV, against a bar of 0.09 and 0.17 for predicting no change"}}, "limits": "The atoms are at rest and the interfaces abrupt. Each layer is taken as coherent and uniform, whether or not it could be grown so. This method's gaps are mostly too small, by up to about 0.3 eV in cubic III–V compounds, 0.5 in cubic II–VI ones and 0.9 in ZnO, so it can close a narrow gap that is really open. An alloy's small cell can split its top valence bands without any strain, which lifts its valence edge. The small cell also mixes the valleys, so the conduction edge can lie 0.3 eV above the cell's lowest level, and is then uncertain by about 0.1.", "definition": "A barrier is the step in energy that a carrier meets in passing from the first layer into the second, as the mean of the superlattice's two interfaces. For electrons it is the second layer's conduction edge less the first's, and for holes the first layer's valence edge less the second's.", "barriers_eV": {"HSE06": {"electrons": 0.628, "holes": 0.404}, "HSE06 with spin–orbit coupling": {"electrons": 0.628, "holes": 0.405}}, "alignment_as_calculated": "of type I, with both carriers in the first layer", "first_layer": {"material": "Cd0.0625Zn0.9375O", "cell": "one special quasirandom structure of 32 atoms", "unstrained_a_by_Vegards_law_A": 3.251, "mean_strain_in_plane_percent": -1.75, "strain_along_growth_axis_percent": 2.16, "mean_tensile_stress_in_plane_GPa": -2.7, "mean_bond_lengths_A": {"Cd–O": 2.148, "Zn–O": 1.966}, "band_gap_eV": {"HSE06": 2.3, "HSE06 with spin–orbit coupling": 2.294}, "HSE06_valleys_above_conduction_edge_eV": {"Γ": [0.0], "U": [4.78, 4.86, 4.78], "M": [5.21, 5.38, 5.21], "K": [6.83]}, "r2SCAN_splitting_of_top_two_valence_bands_by_strain_and_the_cells_low_symmetry_eV": 0.105, "structure_before_relaxing": {"cell_A": [[10.362, 0.0, 0.0], [0.0, 6.364, 0.0], [0.0, -3.182, 5.691]], "symbols": ["Cd", "O", "Zn", "O", "Zn", "O", "Zn", "O", "Zn", "O", "Zn", "O", "Zn", "O", "Zn", "O", "Zn", "O", "Zn", "O", "Zn", "O", "Zn", "O", "Zn", "O", "Zn", "O", "Zn", "O", "Zn", "O"], "positions_A": [[1.295, 0.0, 1.897], [3.238, 0.0, 1.897], [3.886, 1.591, 0.948], [0.648, 1.591, 0.948], [1.295, -1.591, 4.742], [3.238, -1.591, 4.742], [3.886, 0.0, 3.794], [0.648, 0.0, 3.794], [1.295, 3.182, 1.897], [3.238, 3.182, 1.897], [3.886, 4.773, 0.948], [0.648, 4.773, 0.948], [1.295, 1.591, 4.742], [3.238, 1.591, 4.742], [3.886, 3.182, 3.794], [0.648, 3.182, 3.794], [6.476, 0.0, 1.897], [8.419, 0.0, 1.897], [9.067, 1.591, 0.948], [5.829, 1.591, 0.948], [6.476, -1.591, 4.742], [8.419, -1.591, 4.742], [9.067, 0.0, 3.794], [5.829, 0.0, 3.794], [6.476, 3.182, 1.897], [8.419, 3.182, 1.897], [9.067, 4.773, 0.948], [5.829, 4.773, 0.948], [6.476, 1.591, 4.742], [8.419, 1.591, 4.742], [9.067, 3.182, 3.794], [5.829, 3.182, 3.794]]}, "structure_after_relaxing": {"cell_A": [[10.362, 0.0, 0.0], [0.0, 6.364, 0.0], [0.0, -3.182, 5.753]], "symbols": ["Cd", "O", "Zn", "O", "Zn", "O", "Zn", "O", "Zn", "O", "Zn", "O", "Zn", "O", "Zn", "O", "Zn", "O", "Zn", "O", "Zn", "O", "Zn", "O", "Zn", "O", "Zn", "O", "Zn", "O", "Zn", "O"], "positions_A": [[1.317, 0.001, 1.964], [3.49, 0.002, 1.946], [3.918, 1.618, 0.922], [0.584, 1.692, 0.867], [1.274, -1.597, 4.814], [3.256, -1.589, 4.819], [3.922, 0.0, 3.856], [0.578, 0.001, 3.964], [1.267, 3.183, 1.913], [3.249, 3.182, 1.927], [3.918, 4.748, 0.924], [0.585, 4.675, 0.867], [1.274, 1.6, 4.814], [3.256, 1.588, 4.82], [3.841, 3.181, 3.809], [0.688, 3.183, 3.794], [6.445, 0.001, 1.932], [8.434, -0.0, 1.948], [8.992, 1.601, 0.935], [5.885, 1.603, 0.925], [6.456, -1.61, 4.798], [8.416, -1.615, 4.81], [8.986, -0.002, 3.841], [5.888, -0.0, 3.822], [6.46, 3.182, 1.949], [8.422, 3.181, 1.965], [8.992, 4.761, 0.937], [5.885, 4.763, 0.926], [6.456, 1.608, 4.8], [8.417, 1.612, 4.812], [9.068, 3.179, 3.82], [5.811, 3.181, 3.804]]}}, "second_layer": {"material": "Mg0.375Zn0.625O", "cell": "one special quasirandom structure of 32 atoms", "unstrained_a_by_Vegards_law_A": 3.231, "mean_strain_in_plane_percent": -1.02, "strain_along_growth_axis_percent": 1.25, "mean_tensile_stress_in_plane_GPa": -1.3, "mean_bond_lengths_A": {"Mg–O": 1.956, "Zn–O": 1.971}, "band_gap_eV": {"HSE06": 3.331, "HSE06 with spin–orbit coupling": 3.327}, "HSE06_valleys_above_conduction_edge_eV": {"Γ": [0.0], "U": [4.43, 4.45, 4.42], "M": [5.07, 5.21, 5.07], "K": [5.94]}, "r2SCAN_splitting_of_top_two_valence_bands_by_strain_and_the_cells_low_symmetry_eV": 0.074, "structure_before_relaxing": {"cell_A": [[10.362, 0.0, 0.0], [0.0, 6.364, 0.0], [0.0, -3.182, 5.631]], "symbols": ["Mg", "O", "Zn", "O", "Zn", "O", "Mg", "O", "Zn", "O", "Zn", "O", "Zn", "O", "Zn", "O", "Zn", "O", "Mg", "O", "Zn", "O", "Zn", "O", "Zn", "O", "Mg", "O", "Mg", "O", "Mg", "O"], "positions_A": [[1.295, 0.0, 1.877], [3.238, 0.0, 1.877], [3.886, 1.591, 0.938], [0.648, 1.591, 0.938], [1.295, -1.591, 4.692], [3.238, -1.591, 4.692], [3.886, 0.0, 3.754], [0.648, 0.0, 3.754], [1.295, 3.182, 1.877], [3.238, 3.182, 1.877], [3.886, 4.773, 0.938], [0.648, 4.773, 0.938], [1.295, 1.591, 4.692], [3.238, 1.591, 4.692], [3.886, 3.182, 3.754], [0.648, 3.182, 3.754], [6.476, 0.0, 1.877], [8.419, 0.0, 1.877], [9.067, 1.591, 0.938], [5.829, 1.591, 0.938], [6.476, -1.591, 4.692], [8.419, -1.591, 4.692], [9.067, 0.0, 3.754], [5.829, 0.0, 3.754], [6.476, 3.182, 1.877], [8.419, 3.182, 1.877], [9.067, 4.773, 0.938], [5.829, 4.773, 0.938], [6.476, 1.591, 4.692], [8.419, 1.591, 4.692], [9.067, 3.182, 3.754], [5.829, 3.182, 3.754]]}, "structure_after_relaxing": {"cell_A": [[10.362, 0.0, 0.0], [0.0, 6.364, 0.0], [0.0, -3.182, 5.666]], "symbols": ["Mg", "O", "Zn", "O", "Zn", "O", "Mg", "O", "Zn", "O", "Zn", "O", "Zn", "O", "Zn", "O", "Zn", "O", "Mg", "O", "Zn", "O", "Zn", "O", "Zn", "O", "Mg", "O", "Mg", "O", "Mg", "O"], "positions_A": [[1.275, 0.003, 1.883], [3.235, -0.003, 1.921], [3.883, 1.57, 0.938], [0.631, 1.583, 0.931], [1.276, -1.597, 4.742], [3.255, -1.59, 4.742], [3.859, -0.008, 3.774], [0.682, 0.002, 3.752], [1.28, 3.181, 1.881], [3.259, 3.175, 1.903], [3.882, 4.784, 0.948], [0.64, 4.783, 0.931], [1.288, 1.595, 4.743], [3.27, 1.581, 4.743], [3.869, 3.182, 3.774], [0.648, 3.179, 3.755], [6.482, -0.01, 1.922], [8.462, 0.002, 1.897], [9.024, 1.604, 0.93], [5.864, 1.582, 0.925], [6.468, -1.581, 4.711], [8.444, -1.597, 4.732], [9.057, 0.012, 3.779], [5.82, 0.012, 3.767], [6.467, 3.189, 1.896], [8.444, 3.184, 1.903], [9.035, 4.764, 0.935], [5.862, 4.779, 0.916], [6.458, 1.59, 4.718], [8.42, 1.606, 4.742], [9.041, 3.179, 3.761], [5.851, 3.177, 3.76]]}}, "superlattice_before_relaxing": {"cell_A": [[10.362, 0.0, 0.0], [0.0, 6.364, 0.0], [0.0, 0.0, 22.838]], "symbols": ["Cd", "O", "Zn", "O", "Zn", "O", "Zn", "O", "Zn", "O", "Zn", "O", "Zn", "O", "Zn", "O", "Zn", "O", "Zn", "O", "Zn", "O", "Zn", "O", "Zn", "O", "Zn", "O", "Zn", "O", "Zn", "O", "Cd", "O", "Zn", "O", "Zn", "O", "Zn", "O", "Zn", "O", "Zn", "O", "Zn", "O", "Zn", "O", "Zn", "O", "Zn", "O", "Zn", "O", "Zn", "O", "Zn", "O", "Zn", "O", "Zn", "O", "Zn", "O", "Mg", "O", "Zn", "O", "Zn", "O", "Mg", "O", "Zn", "O", "Zn", "O", "Zn", "O", "Zn", "O", "Zn", "O", "Mg", "O", "Zn", "O", "Zn", "O", "Zn", "O", "Mg", "O", "Mg", "O", "Mg", "O", "Mg", "O", "Zn", "O", "Zn", "O", "Mg", "O", "Zn", "O", "Zn", "O", "Zn", "O", "Zn", "O", "Zn", "O", "Mg", "O", "Zn", "O", "Zn", "O", "Zn", "O", "Mg", "O", "Mg", "O", "Mg", "O"], "positions_A": [[1.317, 0.001, 1.964], [3.49, 0.002, 1.946], [3.918, 1.618, 0.922], [0.584, 1.692, 0.867], [1.274, 4.767, 4.814], [3.256, 4.775, 4.819], [3.922, 0.0, 3.856], [0.578, 0.001, 3.964], [1.267, 3.183, 1.913], [3.249, 3.182, 1.927], [3.918, 4.748, 0.924], [0.585, 4.675, 0.867], [1.274, 1.6, 4.814], [3.256, 1.588, 4.82], [3.841, 3.181, 3.809], [0.688, 3.183, 3.794], [6.445, 0.001, 1.932], [8.434, 6.364, 1.948], [8.992, 1.601, 0.935], [5.885, 1.603, 0.925], [6.456, 4.754, 4.798], [8.416, 4.749, 4.81], [8.986, 6.362, 3.841], [5.888, 6.364, 3.822], [6.46, 3.182, 1.949], [8.422, 3.181, 1.965], [8.992, 4.761, 0.937], [5.885, 4.763, 0.926], [6.456, 1.608, 4.8], [8.417, 1.612, 4.812], [9.068, 3.179, 3.82], [5.811, 3.181, 3.804], [1.317, 3.183, 7.717], [3.49, 3.184, 7.698], [3.918, 4.8, 6.675], [0.584, 4.874, 6.619], [1.274, 1.585, 10.567], [3.256, 1.593, 10.572], [3.922, 3.182, 9.609], [0.578, 3.183, 9.716], [1.267, 0.001, 7.665], [3.249, 0.0, 7.68], [3.918, 1.566, 6.677], [0.585, 1.493, 6.619], [1.274, 4.782, 10.567], [3.256, 4.77, 10.573], [3.841, 6.363, 9.562], [0.688, 0.001, 9.547], [6.445, 3.183, 7.685], [8.434, 3.182, 7.701], [8.992, 4.783, 6.688], [5.885, 4.785, 6.677], [6.456, 1.572, 10.551], [8.416, 1.567, 10.563], [8.986, 3.18, 9.594], [5.888, 3.182, 9.575], [6.46, 0.0, 7.702], [8.422, 6.363, 7.717], [8.992, 1.579, 6.69], [5.885, 1.581, 6.679], [6.456, 4.79, 10.552], [8.417, 4.794, 10.565], [9.068, 6.361, 9.573], [5.811, 6.363, 9.557], [1.275, 0.003, 13.389], [3.235, 6.361, 13.426], [3.883, 1.57, 12.444], [0.631, 1.583, 12.437], [1.276, 4.767, 16.248], [3.255, 4.774, 16.248], [3.859, 6.356, 15.279], [0.682, 0.002, 15.257], [1.28, 3.181, 13.387], [3.259, 3.175, 13.409], [3.882, 4.784, 12.453], [0.64, 4.783, 12.437], [1.288, 1.595, 16.248], [3.27, 1.581, 16.249], [3.869, 3.182, 15.28], [0.648, 3.179, 15.26], [6.482, 6.354, 13.427], [8.462, 0.002, 13.403], [9.024, 1.604, 12.436], [5.864, 1.582, 12.431], [6.468, 4.783, 16.217], [8.444, 4.767, 16.237], [9.057, 0.012, 15.285], [5.82, 0.012, 15.272], [6.467, 3.189, 13.402], [8.444, 3.184, 13.408], [9.035, 4.764, 12.44], [5.862, 4.779, 12.422], [6.458, 1.59, 16.224], [8.42, 1.606, 16.248], [9.041, 3.179, 15.267], [5.851, 3.177, 15.265], [1.275, 3.185, 19.055], [3.235, 3.179, 19.092], [3.883, 4.752, 18.11], [0.631, 4.765, 18.103], [1.276, 1.585, 21.914], [3.255, 1.592, 21.914], [3.859, 3.174, 20.945], [0.682, 3.184, 20.923], [1.28, 6.363, 19.053], [3.259, 6.357, 19.075], [3.882, 1.602, 18.119], [0.64, 1.601, 18.103], [1.288, 4.777, 21.914], [3.27, 4.763, 21.915], [3.869, 0.0, 20.946], [0.648, 6.361, 20.926], [6.482, 3.172, 19.093], [8.462, 3.184, 19.069], [9.024, 4.786, 18.102], [5.864, 4.764, 18.097], [6.468, 1.601, 21.883], [8.444, 1.585, 21.903], [9.057, 3.194, 20.951], [5.82, 3.194, 20.938], [6.467, 0.007, 19.068], [8.444, 0.002, 19.074], [9.035, 1.582, 18.106], [5.862, 1.597, 18.088], [6.458, 4.772, 21.89], [8.42, 4.788, 21.914], [9.041, 6.361, 20.933], [5.851, 6.359, 20.931]]}, "superlattice_after_relaxing": {"cell_A": [[10.362, 0.0, 0.0], [0.0, 6.364, 0.0], [0.0, 0.0, 22.838]], "symbols": ["Cd", "O", "Zn", "O", "Zn", "O", "Zn", "O", "Zn", "O", "Zn", "O", "Zn", "O", "Zn", "O", "Zn", "O", "Zn", "O", "Zn", "O", "Zn", "O", "Zn", "O", "Zn", "O", "Zn", "O", "Zn", "O", "Cd", "O", "Zn", "O", "Zn", "O", "Zn", "O", "Zn", "O", "Zn", "O", "Zn", "O", "Zn", "O", "Zn", "O", "Zn", "O", "Zn", "O", "Zn", "O", "Zn", "O", "Zn", "O", "Zn", "O", "Zn", "O", "Mg", "O", "Zn", "O", "Zn", "O", "Mg", "O", "Zn", "O", "Zn", "O", "Zn", "O", "Zn", "O", "Zn", "O", "Mg", "O", "Zn", "O", "Zn", "O", "Zn", "O", "Mg", "O", "Mg", "O", "Mg", "O", "Mg", "O", "Zn", "O", "Zn", "O", "Mg", "O", "Zn", "O", "Zn", "O", "Zn", "O", "Zn", "O", "Zn", "O", "Mg", "O", "Zn", "O", "Zn", "O", "Zn", "O", "Mg", "O", "Mg", "O", "Mg", "O"], "positions_A": [[1.292, -0.002, 1.934], [3.47, -0.0, 1.955], [3.917, 1.613, 0.936], [0.59, 1.709, 0.834], [1.278, 4.76, 4.831], [3.259, 4.771, 4.826], [3.918, -0.005, 3.86], [0.592, -0.006, 3.958], [1.272, 3.18, 1.917], [3.253, 3.179, 1.943], [3.919, 4.747, 0.946], [0.594, 4.651, 0.83], [1.277, 1.592, 4.831], [3.259, 1.583, 4.827], [3.845, 3.176, 3.823], [0.697, 3.177, 3.802], [6.453, -0.006, 1.937], [8.451, 6.362, 1.939], [8.994, 1.614, 0.937], [5.891, 1.604, 0.944], [6.461, 4.753, 4.8], [8.424, 4.748, 4.811], [8.997, 6.357, 3.837], [5.889, 6.36, 3.824], [6.459, 3.188, 1.967], [8.427, 3.184, 1.974], [8.999, 4.75, 0.928], [5.892, 4.76, 0.934], [6.461, 1.603, 4.799], [8.424, 1.604, 4.81], [9.078, 3.176, 3.827], [5.816, 3.178, 3.818], [1.297, 3.176, 7.793], [3.473, 3.177, 7.704], [3.915, 4.788, 6.683], [0.597, 4.855, 6.644], [1.273, 1.559, 10.626], [3.251, 1.584, 10.554], [3.925, 3.176, 9.611], [0.571, 3.179, 9.81], [1.27, -0.006, 7.686], [3.252, -0.005, 7.675], [3.915, 1.566, 6.683], [0.597, 1.497, 6.644], [1.272, 4.799, 10.626], [3.251, 4.769, 10.551], [3.848, 6.359, 9.551], [0.68, -0.003, 9.567], [6.451, 3.174, 7.686], [8.444, 3.176, 7.701], [9.001, 4.779, 6.687], [5.885, 4.772, 6.679], [6.462, 1.565, 10.546], [8.429, 1.561, 10.573], [8.975, 3.177, 9.594], [5.895, 3.178, 9.575], [6.458, -0.007, 7.69], [8.421, 6.359, 7.705], [9.002, 1.574, 6.686], [5.885, 1.578, 6.678], [6.463, 4.793, 10.543], [8.429, 4.794, 10.575], [9.055, 6.359, 9.556], [5.821, 6.361, 9.547], [1.279, 0.0, 13.42], [3.236, 6.361, 13.415], [3.873, 1.573, 12.427], [0.631, 1.564, 12.474], [1.273, 4.773, 16.246], [3.256, 4.781, 16.237], [3.865, 6.357, 15.265], [0.674, 0.008, 15.269], [1.269, 3.181, 13.395], [3.251, 3.181, 13.39], [3.87, 4.786, 12.423], [0.632, 4.799, 12.475], [1.288, 1.602, 16.244], [3.273, 1.583, 16.233], [3.868, 3.19, 15.262], [0.639, 3.185, 15.266], [6.473, 6.36, 13.412], [8.448, 0.002, 13.395], [9.031, 1.595, 12.43], [5.849, 1.585, 12.416], [6.466, 4.79, 16.212], [8.443, 4.772, 16.236], [9.047, 0.021, 15.276], [5.82, 0.019, 15.264], [6.469, 3.186, 13.389], [8.446, 3.183, 13.393], [9.032, 4.771, 12.432], [5.846, 4.779, 12.413], [6.456, 1.593, 16.223], [8.414, 1.616, 16.241], [9.035, 3.187, 15.256], [5.853, 3.179, 15.257], [1.281, 3.187, 19.012], [3.236, 3.184, 19.082], [3.883, 4.762, 18.105], [0.627, 4.772, 18.095], [1.278, 1.609, 21.859], [3.261, 1.604, 21.922], [3.862, 3.175, 20.93], [0.679, 3.186, 20.854], [1.275, 6.367, 19.048], [3.257, 6.365, 19.081], [3.882, 1.604, 18.109], [0.636, 1.6, 18.092], [1.29, 4.758, 21.857], [3.275, 4.756, 21.922], [3.868, 0.004, 20.957], [0.648, 6.364, 20.919], [6.482, 3.18, 19.092], [8.458, 3.188, 19.056], [9.022, 4.795, 18.104], [5.863, 4.777, 18.096], [6.461, 1.611, 21.896], [8.431, 1.597, 21.892], [9.063, 3.201, 20.943], [5.815, 3.2, 20.938], [6.468, 0.016, 19.082], [8.449, 0.01, 19.082], [9.033, 1.585, 18.099], [5.861, 1.601, 18.085], [6.456, 4.766, 21.905], [8.405, 4.791, 21.891], [9.047, 6.371, 20.944], [5.85, 6.359, 20.949]]}, "run_times": ["r²SCAN+rVV10 relaxation of a strained layer in VASP, 2 runs (32 atoms): 1,566 to 2,146 s each on 16 vCPUs (AMD EPYC).", "r²SCAN and HSE06 levels of a strained layer in VASP, 2 runs (32 atoms): 4,590 to 5,313 s each on 16 vCPUs (AMD EPYC, Intel Xeon).", "r²SCAN levels of a strained layer, without and with spin–orbit coupling, in VASP, 2 runs (32 atoms): 1,096 to 1,145 s each on 16 vCPUs (AMD EPYC).", "r²SCAN relaxation of the superlattice in VASP (128 atoms): 1,605 s on 60 vCPUs (Intel Xeon)."]}